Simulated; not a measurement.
{"formula": "NaFeI4", "space_group": "I-4", "property": "relaxed structure and formation energy", "method": {"name": "r²SCAN+U+rVV10 (U = 2.5 eV on Fe)", "program": "our DFT code", "known_error": "On oxides and halides with a U in our tests, it missed measured formation enthalpies by 0.03 eV per atom and volumes by 2% on average. Its competing phases and elements may have used any of our builds. Put on one zero, their energies agreed within 0.13 meV per atom in nine of ten, but about one magnetic run in fifty ended in another state."}, "notes": ["The values with spin–orbit coupling rest on a further run, with no atom moved and the spins started along c. All the others leave it out. In our tests on six compounds, our DFT code and VASP differed by 0.01 eV per atom on average in the coupling's effect on the formation energy.", "The hull is built from a list of measured and predicted phases of these elements, in the same method. Most of those were relaxed by a learned potential and then loosely by DFT, which in a few left the potential's cell as it was.", "The energies of the metals with a U, and of O₂, F₂ and Cl₂, each have a shift that is fitted to measured formation enthalpies.", "The formation energy is relative to bcc Na, Fe's fitted energy and solid I₂.", "Its gap is called direct or indirect in the zone of the magnetic cell, which is twice as large as the crystal's primitive cell and folds its bands.", "In our tests on five chlorides and bromides, the gap in r²SCAN with a U was up to 1.5 eV too narrow.", "With spin–orbit coupling a gap in r²SCAN+U+rVV10 is usually too narrow, so it needn't be nearer the real one than the gap without.", "r²SCAN+U+rVV10 can choose the wrong magnetic order, or give one to a crystal that really has none."], "values": {"formation_energy_eV_per_atom": -0.605, "energy_above_hull_meV_per_atom": 102, "band_gap_eV": 1.67, "gap_is_direct": false, "least_direct_gap_eV": 1.71, "density_g_per_cm3": 3.82, "volume_Å3_per_atom": 42.47, "magnetic_order": "antiferromagnetic", "kind_of_order_is_decided_in_this_method": true, "net_moment_μB_per_formula_unit": 0.0, "formation_energy_with_spin_orbit_eV_per_atom": -0.594, "band_gap_with_spin_orbit_eV": 1.5, "dimensions_of_bonding": 3, "is_polar": false, "nearest_neighbours_Å": {"Fe–I": 2.57, "Na–I": 3.05}, "neighbours": {"Na": "4 I at 3.05 Å [NaI₄ tetrahedron, angles 104 to 122°]", "Fe": "4 I at 2.57 Å [FeI₄ tetrahedron, angles 107 to 115°]", "I": "1 Fe at 2.57 Å and 1 Na at 3.05 Å"}, "lowest_mixture_of_other_formulas": [{"formula": "FeI2", "space_group": "C2/m", "share_of_atoms": 0.5, "formation_energy_eV_per_atom": -0.431, "structure_is_from": "the Materials Project"}, {"formula": "NaI", "space_group": "Fm-3m", "share_of_atoms": 0.333, "formation_energy_eV_per_atom": -1.472, "structure_is_from": "the Materials Project"}, {"formula": "I2", "share_of_atoms": 0.167}], "energy_above_that_mixture_meV_per_atom": 102}, "structure": {"cell": {"a": 6.667, "c": 11.467}, "sites": [["Na", "2a", 0, 0, 0], ["Fe", "2c", 0, 0.5, 0.25], ["I", "8g", 0.1955, 0.2414, 0.3706]], "relaxed_in": "r²SCAN+U+rVV10 (U = 2.5 eV on Fe)", "before_relaxation": {"source": "a calculated one, made by putting other elements into a structure from the Materials Project or the Crystallography Open Database and relaxing it with the learned potential PET-OMat", "space_group": "I-4", "cell": {"a": 6.925, "c": 12.275}, "sites": [["Na", "2a", 0, 0, 0], ["Fe", "2c", 0, 0.5, 0.25], ["I", "8g", 0.1918, 0.263, 0.3679]]}}, "notes_on_the_results": {"notes": ["DFT reaches this structure both by itself and after a learned potential has taken the relaxation's first steps. No distortion of lower symmetry was looked for, except any that an order of spins or orbitals brings, so the crystal may be unstable against one.", "Through its 4 I, Na shares corners with 4 Fe. Through its 4 I, Fe shares corners with 4 Na.", "Another structure of this formula, one built by analogy with a form of NaFeBr₄, in space group Pnma, lies 36 meV per atom below the crystal. That structure has a formation energy of −0.641 eV per atom and 39.4 Å³ per atom, and is listed with 24 atoms in its primitive cell. On its own mesh of k-points, that structure's gap is 1.4 eV in r²SCAN+U+rVV10 (a full calculation may find another magnetic order, and a gap that differs by about 1 eV).", "Occupations of the d shells' natural orbitals, out of 1 for each spin, with U = 2.5 eV on Fe: Fe, majority 1.00 × 5 and minority 0.36, 0.29 × 2, 0.11, 0.10."]}, "run_times": {"relaxation_and_ground_state": ["Our DFT code, r²SCAN+U+rVV10 single point, 8 runs (spin-polarised): from 8 s (6 atoms, 32 k-points, light settings) to 95 s (12 atoms, 32 k-points, light settings) on 4 vCPUs, summing to 2.9 min.", "Our DFT code, r²SCAN+U+rVV10 relaxation, 6 runs (spin-polarised): from 9 s (6 atoms, 3×3×3 k-mesh, 2 steps) to 53 s (12 atoms, 72 k-points, 5 steps) on 4 vCPUs, summing to 2.0 min.", "Our DFT code, r²SCAN+U+rVV10 single point (6 atoms, 32 k-points, light settings): 18 s on 4 vCPUs (AMD EPYC).", "Our DFT code, r²SCAN+U+rVV10 single point with band energies (12 atoms, 72 k-points, bands at 41 k-points, spin-polarised): 4 s on one H100 GPU.", "Our DFT code, r²SCAN+U+rVV10 single point with band energies (12 atoms, 72 k-points, bands at 37 k-points, spin-polarised): 24 s on 16 vCPUs (AMD EPYC).", "Our DFT code, r²SCAN+U+rVV10 single point with band energies (12 atoms, 72 k-points, bands at 13 k-points, spin-polarised): 1.9 min on 4 vCPUs (Intel Xeon Platinum 8488C).", "Our DFT code, r²SCAN+U+rVV10 single point with band energies (12 atoms, 18 k-points, bands at 10 k-points, spin-polarised): 17 s on 16 vCPUs (AMD EPYC).", "Our DFT code, r²SCAN+U+rVV10+SOC single point with band energies (12 atoms, 18 k-points, bands at 10 k-points): 5.8 min on 4 vCPUs (AMD EPYC 9R45).", "Our DFT code, r²SCAN+U+rVV10+SOC single point with band energies (12 atoms, 18 k-points, with a search for the band edges over many further k-points): 6.3 min on 16 vCPUs (AMD EPYC).", "Together these used 2.7 vCPU-hours and 4 s of an H100."]}}